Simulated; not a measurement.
{"property": "core-level binding energies and their shifts (XPS)", "surface": "bare AlN(10-10)", "species": "N2O (nitrous oxide), adsorbed whole. Its O is bonded to 1 Al of the surface; 1 of its N is bonded to 1 N of the surface.", "structure_from": "r²SCAN+rVV10 in our DFT code relaxed it, after a search with a learned potential. It's the lowest structure found in which the adsorbate stays whole, and its reactions, which may lead lower, weren't searched for. In that functional it lies at -1.77 eV from the clean slab and the free adsorbate.", "series": ["Core levels after adsorption of oxidants on bare AlN(10-10), changing the oxidant", "Core levels after adsorption of N2O on the bare nonpolar faces of hexagonal semiconductors, changing the compound"], "slab": "The slab was cut from the bulk crystal, with 4 bilayers and a bare, relaxed back. The lowest 2 are held. Here its cell has 48 Al, 50 N and O in all, on 0.93 nm², which makes 1.08 of the added species per nm².", "definition": "A binding energy is the energy that takes one electron out of that atom's core shell, with the other electrons relaxed and the nuclei held, as in the main line of an X-ray photoelectron spectrum (XPS). It counts from the clean face's vacuum level, with the substrate's own lines held where they are on the clean face, as spectra are aligned in practice. A measured spectrum counts from the sample's Fermi level, and so lies several eV lower, so it's the distances between the lines here, the substrate's included, that compare with one. A shift is this line less the other, so that a positive one is a higher binding energy. Its initial-state part is the change in the depth of the shell's Kohn–Sham level without a hole, and its final-state part is the rest, which is negative where the hole is better screened. Satellites, multiplets and vibrations are left out.", "method": "Plane-wave PAW DFT in VASP 6.6.1, in r²SCAN, HSE06 and PBEsol, all on that one structure, with a cutoff of 450 eV, real-space projectors, Gaussian smearing of 0.05 eV, the Γ point, and the Coulomb kernel cut off across the vacuum. The PAW files are Al_GW, N_GW and O. Each energy is the difference of two self-consistent total energies, with and without the hole (ΔSCF). The hole is spherical and has no spin, and the rest of the core is frozen. The runs have no spin. The electron leaves the slab. Our own classical correction turns the thin slab, with a hole in every cell, into a thick solid with one hole. It treats the hole as a charge in a layered dielectric (after Komsa and Pasquarello, Phys. Rev. Lett. 110, 095505, 2013), whose permittivity is the slab's own answer to a field in r²SCAN. With a hole the bands' fillings are held, with few or no empty bands, so VASP's warnings of too few bands and of their order are expected. The energy is minimised until a step gains under 3 meV, or for at most 16 steps (twice, if those still gain over 30), in PBEsol from the ground state's orbitals, and then in each other functional from the last one's. That aims at the state which grows out of the ground state, though where the hole pulls an empty level down, electrons can drift into it. Charges are Bader's, from critic2, and count the hole's own. They're only a rough guide to a shift, since a hole makes its atom's basin swell, and the border between two atoms of one element moves easily. So a species' gain of Bader electrons overstates what the hole draws from the slab, most of all where its atom is bonded to the surface. A bond here is a distance within about 0.4 Å of the sum of two covalent radii.", "scale": "The calculation gives only differences, so each functional is made to match one measured line of each element, which no shift depends on: O 1s at 539.9 eV in H2O gas (as given by Ozaki et al., 2016); N 1s at 405.52 eV in NH3 gas (as given by Jana and Herbert, 2023); Al 2p3/2 at 72.7 eV from the Fermi level in aluminium (as given by Preobrajenski et al., 2021), with HSE06 made to match r²SCAN on AlCl3 gas instead. ", "known_errors": "Our lab check was on OH, water and small molecules on oxides, half of them on TiO₂. r²SCAN missed 14 measured shifts between two lines of one element in one sample by 0.30 eV on average, or 11% of their mean size (HSE06 by 0.31 eV and PBEsol by 0.29 eV), and by 1.1 at most, and had the right sign in 14 of the 14 of 0.2 eV or more. It missed 4 distances between lines of unlike elements by 0.34 eV on average, or 0.16% (HSE06 by 0.26 eV and PBEsol by 0.53 eV), and by 0.5 at most. That met our own marks. It had no case like this one, with such a species on this sort of substrate, so these values' errors may be larger. The scale of Al is set in a metallic crystal, and carries over to other materials less well. On such scales r²SCAN's binding energies of gases were off from measurements by -0.1 to +0.1 eV for Sn, -1.2 to -0.3 eV for Ti, -1.1 to -0.3 eV for Cr, +0.3 to +0.4 eV for Fe and +0.2 to +0.9 eV for Co (at most 0.3%), and no other element was tested. A distance between such a line and another element's has that error too, and shifts between like compounds should be surer. On the molecules by which we chose the PAW files, r²SCAN's shifts differed on average from those of all-electron PySCF, whose whole core relaxes, by 0.03 eV for O (2%; 8 molecules; 0.05 eV in the final-state part alone), 0.04 eV for N (1%; 8 molecules; 0.02 eV in the final-state part alone) and 0.15 eV for Al (6%; 6 molecules; 0.09 eV in the final-state part alone). In tests on a few insulators and semiconductors, a line moved by 0.03 eV on average and 0.16 at most with the holes twice as far apart, at the same coverage (21 holes, in PBEsol); by 0.03 eV on average and 0.10 at most with a thicker slab (9 holes, in PBEsol); by 0.01 eV on average and 0.08 at most with a finer k-mesh (15 holes, in PBEsol); by 0.03 eV on average and 0.13 at most with a cutoff of 600 eV and exact projectors (9 holes, in r²SCAN). Between our thin slabs of one compound, the distance of the substrate's own lines from each other varies by up to about 0.4 eV (0.7 in SrTiO₃). No shift of a surface species from a free molecule was checked against measurements, and such a one also has the error of the face's vacuum level. The lines are for this coverage, and include the field of the species in the other cells. In three PBEsol tests outside metals, a quarter of the coverage moved a line by 0.14 to 0.37 eV, or 14 to 27% of the species' change to the vacuum level. A line also depends on its structure: bonds 0.02 Å shorter moved one molecule's Hf 4f by 0.22 eV.", "substrate": {"about": "Its own lines are of a hole on one atom near the clean slab's middle, which is only 4 Å under its outermost atoms, moved by their initial-state shifts to the mean of that element's atoms there.", "binding_energy_eV": {"Al 2p3/2": {"r²SCAN": 77.53, "HSE06": 77.4, "PBEsol": 77.48}, "N 1s": {"r²SCAN": 401.11, "HSE06": 401.12, "PBEsol": 401.35}}, "electronic_permittivity_in_the_slab's_middle_in_r²SCAN": 4.3, "change_of_the_vacuum_level_from_the_clean_face's_in_r²SCAN_eV": 0.92}, "lines": [{"line": "O 1s", "atom": "O1", "which_is": "O in N2O, bonded to N, and to Al of the surface", "atoms_like_it_with_itself": 1, "bond_lengths_ang": {"N": [1.36], "surface Al": [1.8]}, "height_over_the_clean_face's_outermost_heavy_atom_ang": 1.8, "binding_energy_eV": {"r²SCAN": 536.48, "HSE06": 536.44, "PBEsol": 536.62}, "shifts": [{"from": "free N2O's O bonded to N", "eV": {"r²SCAN": -5.33, "HSE06": -5.24, "PBEsol": -5.2}, "initial-state_part_in_r²SCAN_eV": -2.57, "final-state_part_in_r²SCAN_eV": -2.76}], "in_r²SCAN": {"bader_charge_without_and_with_the_hole_e": [-0.91, -0.52], "species'_gain_of_bader_electrons_with_the_hole": 0.33, "correction_for_the_hole's_images_already_included_eV": 3.51}}, {"line": "N 1s", "atom": "N2", "which_is": "N in N2O, bonded to N, and to N of the surface", "atoms_like_it_with_itself": 1, "bond_lengths_ang": {"N": [1.25], "surface N": [1.44]}, "height_over_the_clean_face's_outermost_heavy_atom_ang": 1.2, "binding_energy_eV": {"r²SCAN": 404.91, "HSE06": 405.01, "PBEsol": 404.98}, "shifts": [{"from": "the substrate's own line", "eV": {"r²SCAN": 3.8, "HSE06": 3.89, "PBEsol": 3.62}, "initial-state_part_in_r²SCAN_eV": 3.15, "final-state_part_in_r²SCAN_eV": 0.65}, {"from": "free N2O's N bonded to N", "eV": {"r²SCAN": -3.61, "HSE06": -3.72, "PBEsol": -3.49}, "initial-state_part_in_r²SCAN_eV": -0.67, "final-state_part_in_r²SCAN_eV": -2.94}], "in_r²SCAN": {"bader_charge_without_and_with_the_hole_e": [-0.2, -0.45], "species'_gain_of_bader_electrons_with_the_hole": 0.52, "correction_for_the_hole's_images_already_included_eV": 3.48}}, {"line": "N 1s", "atom": "N3", "which_is": "N in N2O, bonded to N and O", "atoms_like_it_with_itself": 1, "bond_lengths_ang": {"N": [1.25], "O": [1.36]}, "height_over_the_clean_face's_outermost_heavy_atom_ang": 2.2, "doubt": "Its energy was slow to settle, probably as electrons drifted into a level that the hole pulls down. So every functional's value may include some or all of that transfer, and a measured line may be split, or lie higher. ", "binding_energy_eV": {"r²SCAN": 405.53, "HSE06": 405.73, "PBEsol": 405.55}, "shifts": [{"from": "the substrate's own line", "eV": {"r²SCAN": 4.42, "HSE06": 4.61, "PBEsol": 4.2}, "initial-state_part_in_r²SCAN_eV": 3.69, "final-state_part_in_r²SCAN_eV": 0.73}, {"from": "free N2O's N bonded to N and O", "eV": {"r²SCAN": -7.06, "HSE06": -7.13, "PBEsol": -6.83}, "initial-state_part_in_r²SCAN_eV": -3.83, "final-state_part_in_r²SCAN_eV": -3.23}], "in_r²SCAN": {"bader_charge_without_and_with_the_hole_e": [0.17, -0.16], "species'_gain_of_bader_electrons_with_the_hole": 0.48, "correction_for_the_hole's_images_already_included_eV": 3.46}}, {"line": "Al 2p3/2", "atom": "Al4", "which_is": "surface Al bonded to 3 N, and to O of the species", "atoms_like_it_with_itself": 1, "bond_lengths_ang": {"N": [1.86, 1.86, 1.9], "species O": [1.8]}, "height_over_the_clean_face's_outermost_heavy_atom_ang": 0.0, "binding_energy_eV": {"r²SCAN": 78.25, "HSE06": 78.17, "PBEsol": 78.16}, "shifts": [{"from": "the substrate's own line", "eV": {"r²SCAN": 0.72, "HSE06": 0.77, "PBEsol": 0.67}, "initial-state_part_in_r²SCAN_eV": 0.42, "final-state_part_in_r²SCAN_eV": 0.3}], "in_r²SCAN": {"bader_charge_without_and_with_the_hole_e": [2.42, 2.72], "correction_for_the_hole's_images_already_included_eV": 3.29}}, {"line": "N 1s", "atom": "N5", "which_is": "surface N bonded to 3 Al, and to N of the species", "atoms_like_it_with_itself": 1, "bond_lengths_ang": {"Al": [1.89, 1.89, 1.9], "species N": [1.44]}, "height_over_the_clean_face's_outermost_heavy_atom_ang": -0.1, "binding_energy_eV": {"r²SCAN": 402.58, "HSE06": 402.63, "PBEsol": 402.8}, "shifts": [{"from": "the substrate's own line", "eV": {"r²SCAN": 1.47, "HSE06": 1.51, "PBEsol": 1.44}, "initial-state_part_in_r²SCAN_eV": 1.03, "final-state_part_in_r²SCAN_eV": 0.44}], "in_r²SCAN": {"bader_charge_without_and_with_the_hole_e": [-1.56, -1.24], "correction_for_the_hole's_images_already_included_eV": 3.35}}], "agreement_of_the_functionals": {"shifts_whose_sign_they_agree_on": 7, "shifts_whose_sign_they_disagree_on": 0, "their_mean_span": "0.21 eV, or 6% of the shifts' mean size"}, "clean_face's_top_atoms'_binding_energies_in_r²SCAN_eV": ["N bonded to 3 Al, 0.0 Å deep: 400.17", "Al bonded to 3 N, 0.2 Å deep: 78.31", "Al bonded to 4 N, 0.8 Å deep: 77.14", "N bonded to 4 Al, 0.8 Å deep: 401.69"], "structure": {"about": "In Å, with z along the outward normal. The atoms with lines are numbered, and the rest of the species and the slab's nearest atoms follow.", "cell_ang": [[10.556, 0.0, 0.0], [-4.685, 8.773, 0.0], [0.0, 0.0, 22.0]], "atoms": ["O1 0.00 0.00 0.00", "N2 -1.01 1.89 -0.57", "N3 -0.62 1.16 0.36", "Al4 0.14 -0.27 -1.77", "N5 -0.75 1.41 -1.91", "N -0.91 -1.53 -2.64", "N 1.78 -0.09 -2.64", "Al -2.45 1.15 -2.68", "Al 0.41 2.68 -2.68", "Al -2.24 4.19 -1.95", "N -2.10 0.66 -4.47", "N 0.62 2.12 -4.47", "N -3.28 2.84 -2.66", "N -0.54 4.30 -2.66", "Al -4.72 5.55 -2.57", "Al -1.99 7.01 -2.57", "N 2.00 2.83 -1.83", "N -3.46 -0.09 -1.83", "Al 2.82 1.28 -2.00", "Al -2.63 -1.63 -2.00", "Al -1.20 -1.01 -4.47", "Al 1.51 0.44 -4.47", "N -3.07 5.75 -1.82", "Al -1.02 1.92 -5.34"]}, "run_times": ["the ground state of a slab in VASP, in PBEsol and then r²SCAN and then HSE06, with its answer to a field (99 atoms): 532 s on 16 vCPUs (Intel Xeon).", "a core hole of a slab in VASP, in PBEsol and then r²SCAN and then HSE06, 5 runs (99 atoms): 325 to 497 s each on 16 vCPUs (AMD EPYC, Intel Xeon)."]}